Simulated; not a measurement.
{"formula": "PtSc6Se3S2", "space_group": "C2/m", "property": "band gap", "method": {"name": "HSE06, without phonons or spin–orbit coupling", "program": "dft", "known_error": "In our tests HSE06 closed several narrow gaps, of up to 0.3 eV, and an optical one of 0.75 eV. A zero can also be false where the real crystal has a lower symmetry."}, "notes": ["The calculation keeps the crystal's symmetry, so it could miss a gap that needs orbitals or charges to order, or atoms to pair."], "structure": {"cell": {"a": 16.715, "b": 3.753, "c": 7.722, "beta": 103.52}, "sites": [["Pt", "2a", 0, 0, 0], ["Sc", "4i", 0.1637, 0, 0.0963], ["Sc", "4i", 0.1716, 0, 0.5718], ["Sc", "4i", 0.4969, 0, 0.7618], ["Se", "2c", 0, 0, 0.5], ["Se", "4i", 0.3309, 0, 0.169], ["S", "4i", 0.3316, 0, 0.6627]], "relaxed_in": "r²SCAN", "starting_structure": "a calculated one from the Alexandria database"}, "values": {"band_gap_eV": 0.0, "band_gap_with_spin_orbit_eV": null}, "ground_state": {"method": "r²SCAN", "program": "dft", "energy_above_hull_meV_per_atom": 57, "band_gap_eV": 0.0, "band_gap_with_spin_orbit_eV": 0.0, "magnetic_order": "none"}, "notes_on_the_results": {"notes": ["HSE06 with spin–orbit coupling wasn't run, since so plain a metal would have no gap with it either."]}, "run_times": {"this_property": ["HSE06 single point with band energies (12 atoms, 80 k-points, bands at 15 k-points): 49 s on 16 vCPUs (Intel Xeon).", "HSE06 single point (12 atoms, 80 k-points): 49 s on 16 vCPUs (Intel Xeon).", "Together these used 26 vCPU-minutes."]}}